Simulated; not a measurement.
{"title": "SiH₂I₂(g) → SiH₂I* + I*, at neighbouring atoms of two dimers in one row (bare Si and bare Si) on otherwise H-covered Si(001)-2×1", "sort": "dissociative adsorption", "process": "epitaxy on Si from the vapour, or its doping, pretreatment or contamination", "equation": "SiH₂I₂(g) → SiH₂I* + I*", "surface": "H-covered Si(001)-2×1: rows of dimers, eight to a cell. Each dangling bond bears H, except at the reacting site. The site is neighbouring atoms of two dimers in one row (Si and Si), which are bare. What it costs to uncover a site isn't counted. In the equation, * marks a group on the surface.", "molecules": ["diiodosilane"], "series": [{"series": "dissociative adsorption, as the reaction changes (crystal: Si; face: (001)-2×1; cover of the other sites: H; at neighbouring atoms of two dimers in one row (bare Si and bare Si))", "what_changes": "the reaction", "here": "SiH₂I₂(g) → SiH₂I* + I*"}, {"series": "dissociative adsorption, as the site changes (reaction: SiH₂I₂(g) → SiH₂I* + I*; crystal: Si; face: (001)-2×1; cover of the other sites: H)", "what_changes": "the site", "here": "at neighbouring atoms of two dimers in one row (bare Si and bare Si)"}], "method": {"slab": "The slab has 7 atomic layers, and was built at the bulk's r²SCAN+rVV10 lattice constants. Its lowest two layers are held, as is the underside's ending of H. The top's reconstruction and cover were chosen, and weren't tested against others. For this record DFT relaxed all but the 64 held atoms of the slab's 158 (Si₁₁₂H₄₆), in a periodic cell of 15.37 by 15.37 Å at 90° (2.36 nm²) that is 27.5 Å high.", "dft": "Plane-wave PAW DFT in our DFT code, with a cutoff of 510 eV (around which the plane waves fade out), the single k-point (0.25, 0.25), Gaussian smearing of 0.02 eV and a dipole correction. Each gas is one molecule in a box, at the same cutoff. Structures were converged on r²SCAN+rVV10's own forces, to 0.03 eV/Å unless a doubt says otherwise, by our optimiser, in which a learned potential only chooses the next point. Each energy is then a single point with a search for lower electronic states, magnetic ones included. The values in HSE06-D3(BJ), rev-vdW-DF2 and RPBE are such single points on r²SCAN+rVV10's structures, and not those methods' own minima or saddles. RPBE has no dispersion term, so can put a state that dispersion binds, as it does a large adsorbed molecule, far too high.", "search": "Paths were searched with the potential PET-MAD (PET-MAD-S 1.6, learned from r²SCAN without spin), with D3(BJ) added. From 2 choices of reacting atoms it relaxed 125 poses with the bonds half made, tried to climb from 20 of them to saddles, and drove the bonds from 10 other starts, and found 11 paths, repeats included. 3 of the lowest paths were then tried in DFT. The record gives one that runs downhill from the gas if there is one, and otherwise the lowest, preferring those without side reactions. Each saddle has a negative curvature in DFT, and was followed down on both sides. A lower path, or another reaction altogether, may exist. Any barrier between the gas and the path's start wasn't searched for in DFT.", "zero_point_terms": "They are harmonic, from the vibrations of 14 atoms at and around the reacting bonds, with all the others held. Each is for r²SCAN+rVV10's own states, and needn't suit a method whose value is between others."}, "known_errors": ["This sort of step missed our check against measurements. Against 3 measured activation energies of hydrides' and HCl's sticking on Si(001) and Ge(001), with zero-point terms added and the lowest of our mechanisms for each, r²SCAN+rVV10 was off by 0.33 eV on average (98% of their mean size), and too low in each. On the same structures the error was 0.26 eV (77%) in HSE06-D3(BJ), 0.21 eV (62%) in rev-vdW-DF2, 0.19 eV (57%) in RPBE. An apparent activation energy of sticking is only a rough measure of the saddle's energy from the gas.", "In 94 random steps of this kind, a second search with two to four times the tries found a path more than 0.1 eV lower, or one with no barrier, in 6, where barriers averaged 1.0 eV. Six slower ones hadn't ended, and neither search can find a mechanism that wasn't among its routes.", "On our structures, mostly of non-metals, VASP's single points repeated 133 of r²SCAN+rVV10's barriers to 0.008 eV on average (1% of their mean size), and 159 reaction energies to 0.012 eV (1%). A finer k-mesh moved such values by under 0.01 eV on average (under 1%), and by 0.17 eV at most.", "Energies are electronic ones, extrapolated to no smearing, with no zero-point, thermal or entropy terms and no spin–orbit coupling. They hold for this slab and coverage, and the slab's size wasn't varied for this case."], "doubts": ["Some of these results are doubtful; see the notes after them."], "reacting_bonds": {"site_and_mechanism": "SiH₂I goes to a surface Si atom and I to the other", "bonds_to_form": ["Si159–Si11", "I160–Si15"], "bonds_to_break": ["Si159–I160"]}, "outcome": "One saddle was found on the path.", "values": [{"quantity": "barrier", "definition": "The energy of the saddle less that of the path's start.", "eV": {"r²SCAN+rVV10": 0.02, "HSE06-D3(BJ)": -0.02, "rev-vdW-DF2": 0.02, "RPBE": 0.08}, "agreement": "The slab's 3 methods with dispersion lie on both sides of zero, and span 0.04 eV.", "zero_point_term_to_add_eV": {"r²SCAN+rVV10": -0.01}}, {"quantity": "saddle's energy from the gas", "definition": "The energy of the saddle less that of the reactants apart. It's negative where the saddle lies below the gas's level.", "eV": {"r²SCAN+rVV10": -0.48, "HSE06-D3(BJ)": -0.85, "rev-vdW-DF2": -0.7, "RPBE": 0.22}, "agreement": "The slab's 3 methods with dispersion agree on the sign, and span 0.37 eV, or 77% of r²SCAN+rVV10's value. RPBE, without dispersion, has the opposite sign to r²SCAN+rVV10.", "zero_point_term_to_add_eV": {"r²SCAN+rVV10": 0.0}}, {"quantity": "reverse barrier", "definition": "The energy of the saddle less that of the path's end.", "eV": {"r²SCAN+rVV10": 2.34, "HSE06-D3(BJ)": 2.35, "rev-vdW-DF2": 2.13, "RPBE": 2.1}, "agreement": "The slab's 3 methods with dispersion span 0.22 eV, or 9% of r²SCAN+rVV10's value.", "zero_point_term_to_add_eV": {"r²SCAN+rVV10": -0.03}}, {"quantity": "largest rise", "definition": "Each method's own largest rise from one state to a later one, between the reactants and the products, among the states that it calculated. In r²SCAN+rVV10 it's from the path's start to the saddle.", "eV": {"r²SCAN+rVV10": 0.02, "HSE06-D3(BJ)": 0.0, "rev-vdW-DF2": 0.02, "RPBE": 0.22}, "agreement": "The slab's 3 methods with dispersion span 0.02 eV.", "zero_point_term_to_add_eV": {"r²SCAN+rVV10": -0.01}}, {"quantity": "adsorption energy", "definition": "The energy of the path's start less that of the reactants apart. It's negative where the gas binds. In that state Si15–I160 formed already, though none of the step's bonds has parted. Only places near the reacting sites were searched.", "eV": {"r²SCAN+rVV10": -0.51, "HSE06-D3(BJ)": -0.83, "rev-vdW-DF2": -0.73, "RPBE": 0.14}, "agreement": "The slab's 3 methods with dispersion agree on the sign, and span 0.32 eV, or 63% of r²SCAN+rVV10's value. RPBE, without dispersion, has the opposite sign to r²SCAN+rVV10.", "zero_point_term_to_add_eV": {"r²SCAN+rVV10": 0.0}}, {"quantity": "reaction energy", "definition": "The energy of the path's end less that of the reactants apart. It's negative where the step releases energy. The product is the minimum in which this path ends, and may not be the lowest.", "eV": {"r²SCAN+rVV10": -2.83, "HSE06-D3(BJ)": -3.2, "rev-vdW-DF2": -2.84, "RPBE": -1.88}, "agreement": "The slab's 3 methods with dispersion agree on the sign, and span 0.37 eV, or 13% of r²SCAN+rVV10's value. RPBE, without dispersion, has the same sign as r²SCAN+rVV10.", "zero_point_term_to_add_eV": {"r²SCAN+rVV10": 0.03}}], "rate_constants": {"about": "log₁₀ of rates in s⁻¹ over one saddle at one site, by harmonic transition-state theory. Each takes its method's energies, and r²SCAN+rVV10's quantum vibrations of the atoms that the zero-point terms cover, with those under 50 cm⁻¹ raised to that. The spread is that of the methods with dispersion. It isn't the whole error, since tunnelling, other paths, anharmonic motion and the other atoms' entropy are left out. None is given where a barrier is too low for the theory, or from a molecule that the method binds by under 3kT. They haven't been checked against measurements, and aren't rates of growth or etching.", "tables": [{"of": "From the gas over the saddle. It's for a free site and an ideal gas at 1 Torr, and holds while adsorbed molecules mostly desorb again. None is given where they would mostly fill the site.", "rates": [{"celsius": 400, "log10_per_second": {"r²SCAN+rVV10": 3.6, "HSE06-D3(BJ)": null, "rev-vdW-DF2": null, "RPBE": -1.7}}, {"celsius": 600, "log10_per_second": {"r²SCAN+rVV10": 2.9, "HSE06-D3(BJ)": null, "rev-vdW-DF2": 4.2, "RPBE": -1.1}}, {"celsius": 800, "log10_per_second": {"r²SCAN+rVV10": 2.6, "HSE06-D3(BJ)": null, "rev-vdW-DF2": 3.6, "RPBE": -0.7}}, {"celsius": 1000, "log10_per_second": {"r²SCAN+rVV10": 2.4, "HSE06-D3(BJ)": 3.8, "rev-vdW-DF2": 3.2, "RPBE": -0.4}, "spread_in_decades": 1.4}]}, {"of": "Backwards from the path's end over the saddle.", "rates": [{"celsius": 400, "log10_per_second": {"r²SCAN+rVV10": -4.6, "HSE06-D3(BJ)": -4.7, "rev-vdW-DF2": -3.0, "RPBE": -2.8}, "spread_in_decades": 1.7}, {"celsius": 600, "log10_per_second": {"r²SCAN+rVV10": -0.6, "HSE06-D3(BJ)": -0.6, "rev-vdW-DF2": 0.6, "RPBE": 0.8}, "spread_in_decades": 1.2}, {"celsius": 800, "log10_per_second": {"r²SCAN+rVV10": 1.9, "HSE06-D3(BJ)": 1.9, "rev-vdW-DF2": 2.9, "RPBE": 3.1}, "spread_in_decades": 1.0}, {"celsius": 1000, "log10_per_second": {"r²SCAN+rVV10": 3.6, "HSE06-D3(BJ)": 3.6, "rev-vdW-DF2": 4.5, "RPBE": 4.6}, "spread_in_decades": 0.9}]}]}, "notes": ["In the potential, 6 of the 11 paths that were found reached the product with no saddle."], "states": {"about": "All of these are r²SCAN+rVV10's, unless a key names another method. An atom's number is its place in the cell, and a bonded neighbour is any atom within about 1.3 times the sum of the covalent radii, which at a saddle can be a mere contact. Energies count from the surface before the step, with any arriving gas far away. An imaginary wavenumber is from DFT's curvature along a direction that the optimiser's model gave, so its size is a lower limit. Stiff vibrations are the harmonic ones above 1300 cm⁻¹, of the atoms around the reacting bonds alone. Bader's charges are left out where their basins were doubtful, and on a slab with covalent bonds between like atoms, where their signs can mislead. Löwdin's are on another scale, and are too positive by the electrons that their orbitals miss, as their mean shows. Atoms' moments are Hirshfeld's. A slab's gap and edges are those of the whole thin slab at its k-points, surface states and underside included, so they aren't the material's own. Those points omit Γ, so they can overstate even the slab's gap, and serve only to compare states. Where a molecule has no bound empty level, its LUMO is a state of its box. The dipole is the whole cell's, and is positive where its positive end is on top.", "in_order": [{"state": "the surface before the step", "is": "a minimum", "stiff_vibrations_per_cm": [2157, 2160], "bonded_neighbours_Å": {"Si11": "Si27 2.34, Si23 2.34, Si12 2.40", "Si15": "Si31 2.34, Si27 2.34, Si16 2.40"}, "loewdin_charges_e": {"Si11": 0.03, "Si15": 0.02, "mean of all atoms": 0.04}, "moments_muB": {"cell": 0.0, "Si15": -0.57, "Si11": 0.57}, "gap_eV": {"r²SCAN+rVV10": 1.24, "HSE06-D3(BJ)": 1.55}, "band_edges_from_the_vacuum_eV": {"r²SCAN+rVV10": {"highest_filled": -5.13, "lowest_empty": -3.89}, "HSE06-D3(BJ)": {"highest_filled": -5.3, "lowest_empty": -3.74}}, "dipole_e_Å": 0.19}, {"state": "the arriving gas", "is": "a molecule of SiH₂I₂", "lengths_Å": {"Si159–I160": 2.44}, "stiff_vibrations_per_cm": [2246, 2263], "bonded_neighbours_Å": {"Si159": "H162 1.48, H163 1.48, I160 2.44, I161 2.44", "I160": "Si159 2.44"}, "loewdin_charges_e": {"Si159": 0.59, "I160": -0.1, "mean of all atoms": 0.06}, "homo_lumo_gap_eV": {"r²SCAN+rVV10": 4.9, "HSE06-D3(BJ)": 5.47}}, {"state": "the path's start", "is": "a minimum", "energy_eV": -0.51, "lengths_Å": {"Si159–Si11": 3.82, "I160–Si15": 2.79, "Si159–I160": 2.52}, "stiff_vibrations_per_cm": [2136, 2148, 2241, 2276], "bonded_neighbours_Å": {"Si11": "Si27 2.37, Si23 2.39, Si12 2.43", "Si15": "Si27 2.33, Si31 2.34, Si16 2.40, I160 2.79", "Si159": "H163 1.47, H162 1.48, I161 2.41, I160 2.52", "I160": "Si159 2.52, Si15 2.79"}, "loewdin_charges_e": {"Si11": -0.26, "Si15": 0.15, "Si159": 0.57, "I160": 0.14, "mean of all atoms": 0.04}, "gap_eV": {"r²SCAN+rVV10": 1.09, "HSE06-D3(BJ)": 1.46}, "dipole_e_Å": 0.56}, {"state": "the saddle", "is": "a saddle", "energy_eV": -0.48, "lengths_Å": {"Si159–Si11": 3.37, "I160–Si15": 2.73, "Si159–I160": 2.56}, "angles_deg": {"I160–Si159–Si11": 85, "Si159–I160–Si15": 102}, "imaginary_wavenumber_per_cm": 76, "stiff_vibrations_per_cm": [2138, 2153, 2218, 2248], "bonded_neighbours_Å": {"Si11": "Si27 2.37, Si23 2.39, Si12 2.43", "Si15": "Si27 2.34, Si31 2.35, Si16 2.40, I160 2.73", "Si159": "H163 1.47, H162 1.48, I161 2.42, I160 2.56", "I160": "Si159 2.56, Si15 2.73"}, "loewdin_charges_e": {"Si11": -0.24, "Si15": 0.15, "Si159": 0.54, "I160": 0.15, "mean of all atoms": 0.04}, "gap_eV": {"r²SCAN+rVV10": 1.21, "HSE06-D3(BJ)": 1.59}, "dipole_e_Å": 0.45}, {"state": "the path's end", "is": "a minimum", "energy_eV": -2.83, "lengths_Å": {"Si159–Si11": 2.35, "I160–Si15": 2.49, "Si159–I160": 3.86}, "stiff_vibrations_per_cm": [2160, 2166, 2203, 2229], "bonded_neighbours_Å": {"Si11": "Si159 2.35, Si23 2.36, Si27 2.36, Si12 2.42", "Si15": "Si31 2.35, Si27 2.36, Si16 2.41, I160 2.49", "Si159": "H162 1.48, H163 1.48, Si11 2.35, I161 2.47", "I160": "Si15 2.49"}, "loewdin_charges_e": {"Si11": -0.01, "Si15": 0.17, "Si159": 0.43, "I160": -0.11, "mean of all atoms": 0.04}, "gap_eV": {"r²SCAN+rVV10": 1.96, "HSE06-D3(BJ)": 2.41}, "dipole_e_Å": 0.01}]}, "structures": {"about": "Positions in Å of the reacting groups and the atoms that hold them, with the vacuum along +z. The slab is periodic in its plane, so two bonded atoms may be printed a cell apart. The minima and saddles are r²SCAN+rVV10's.", "the path's start": "Si11 8.30 7.68 15.29; Si12 10.72 7.68 15.01; Si15 8.46 11.46 14.70; Si16 10.85 11.51 14.94; Si23 7.82 5.86 13.82; Si27 7.80 9.43 13.77; Si31 7.77 13.48 13.75; Si159 5.89 9.67 17.49; I160 7.77 11.35 17.41; I161 6.43 7.83 18.95; H162 4.79 10.43 18.11; H163 5.68 9.31 16.08", "the saddle": "Si11 8.32 7.72 15.25; Si12 10.74 7.69 15.01; Si15 8.46 11.45 14.73; Si16 10.86 11.51 14.94; Si23 7.81 5.86 13.83; Si27 7.81 9.45 13.72; Si31 7.77 13.48 13.77; Si159 6.03 9.24 17.21; I160 7.74 11.14 17.34; I161 6.45 7.37 18.69; H162 4.93 9.96 17.88; H163 5.72 9.06 15.78", "the path's end": "Si11 8.37 7.69 15.01; Si12 10.79 7.69 15.01; Si15 8.42 11.55 14.92; Si16 10.83 11.54 14.98; Si23 7.79 5.75 13.79; Si27 7.79 9.60 13.75; Si31 7.80 13.47 13.73; Si159 7.17 7.90 17.02; I160 7.56 11.73 17.25; I161 6.03 5.81 17.68; H162 7.98 8.33 18.18; H163 6.06 8.84 16.79"}, "notes_on_the_results": {"doubts": ["One of the potential's lowest adsorbed complexes reacted as DFT relaxed it, by this step or another, so there may be a way with no barrier, or a deeper well before the saddle."]}, "run_times": ["relaxations with the learned potential PET-MAD and D3(BJ) (158 atoms): 51 s on 8 vCPUs (AMD EPYC).", "r²SCAN+rVV10 relaxation in our DFT code, with the learned potential PET-MAD choosing the steps, 8 runs (158 to 163 atoms): 43 to 3,275 s each on 16 vCPUs (AMD EPYC, Intel Xeon).", "r²SCAN+rVV10 single point in our DFT code, with a search for lower electronic states, 11 runs (158 to 163 atoms): 165 to 352 s each on 16 vCPUs (AMD EPYC, Intel Xeon, Intel Xeon 6975P-C).", "search for the step's paths with the learned potential PET-MAD and D3(BJ) (163 atoms): 1,213 s on 16 vCPUs (AMD EPYC).", "r²SCAN+rVV10 relaxation of a molecule in our DFT code, with the learned potential PET-MAD choosing the steps (5 atoms): 22 s on 8 vCPUs (AMD EPYC).", "r²SCAN+rVV10 single point of a molecule in our DFT code, with a search for lower electronic states (5 atoms): 25 s on 8 vCPUs (AMD EPYC).", "r²SCAN+rVV10 search for saddles and their ends in our DFT code, with the learned potential PET-MAD choosing the steps (163 atoms): 15,173 s on 16 vCPUs (Intel Xeon).", "rev-vdW-DF2 single point of a molecule in our DFT code, with a search for lower electronic states (5 atoms): 13 s on 8 vCPUs (AMD EPYC).", "RPBE single point of a molecule in our DFT code, with a search for lower electronic states (5 atoms): 8 s on 8 vCPUs (AMD EPYC).", "HSE06-D3(BJ) single point of a molecule in our DFT code, with a search for lower electronic states (5 atoms): 17 s on 8 vCPUs (AMD EPYC).", "rev-vdW-DF2 single point in our DFT code, with a search for lower electronic states (158 atoms): 150 s on 16 vCPUs (AMD EPYC).", "RPBE single point in our DFT code, with a search for lower electronic states (158 atoms): 111 s on 16 vCPUs (AMD EPYC).", "HSE06-D3(BJ) single point in our DFT code, with a search for lower electronic states (158 atoms): 21 s on one H200.", "rev-vdW-DF2 single points on 3 structures in our DFT code, with a search for lower electronic states (163 atoms): 404 s on 16 vCPUs (AMD EPYC 9755).", "RPBE single points on 3 structures in our DFT code, with a search for lower electronic states (163 atoms): 312 s on 16 vCPUs (Intel Xeon).", "HSE06-D3(BJ) single points on 3 structures in our DFT code, with a search for lower electronic states (163 atoms): 67 s on one H100.", "r²SCAN+rVV10 force constants by finite differences in our DFT code, 4 runs (158 to 163 atoms): 1,479 to 2,542 s each on 16 vCPUs (AMD EPYC, Intel Xeon).", "r²SCAN+rVV10 force constants by finite differences in our DFT code (5 atoms): 101 s on 8 vCPUs (AMD EPYC)."]}